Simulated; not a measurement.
{"formula": "MnAu4Al2", "space_group": "I4/mmm", "property": "magnetic ground state among collinear orders", "method": {"name": "r²SCAN", "program": "dft", "known_error": "On metals of V to Ni other than oxides and halides in our tests, it told rightly whether a magnet has a net moment or is an antiferromagnet in 82 of 96, made strong magnets' net moments 14% too large on average, and gave moments to 13 of 22 that have no magnetic order. Its competing phases and elements may have used any of our builds. Put on one zero, their energies agreed within 0.13 meV per atom in nine of ten, but about one magnetic run in fifty ended in another state."}, "notes": ["The moments are spins alone, and a site's is that within a sphere whose radius is about 0.4 of its atom's shortest bond.", "The values with spin–orbit coupling rest on a further run, with no atom moved and the spins started along c. All the others leave it out.", "Plain r²SCAN's moments in the antiferromagnetic metals that we tested were about right where the measured ones are large, but 1 to 2 μB too high where those are about 2 μB or less. Plain r²SCAN also gives moments, small or large, to many metals that have no magnetic order."], "caution": "Some of these results are doubtful; see the notes after them.", "values": {"magnetic_order": "antiferromagnetic", "kind_of_order_is_decided_in_this_method": true, "net_moment_μB_per_formula_unit": 0.0, "site_moments_μB": {"Mn": [4.06, -4.06]}, "with_spin_orbit": {"sizes_of_spin_moments_μB": {"Mn": 4.05}}, "without_it_on_the_same_k_points": {"sizes_of_spin_moments_μB": {"Mn": 4.06}}, "list_of_orders": [{"order": "the ground state's order (spins opposed in all of the Mn–Mn pairs at 5.42 Å, none at 6.15 Å and none at 6.31 Å)", "energy_meV_per_magnetic_atom": -220}, {"order": "spins opposed in half of the Mn–Mn pairs at 5.42 Å, all at 6.15 Å and none at 6.31 Å", "energy_meV_per_magnetic_atom": -102}, {"order": "spins opposed in half of the Mn–Mn pairs at 5.42 Å, none at 6.15 Å and all at 6.31 Å", "energy_meV_per_magnetic_atom": -102}, {"order": "spins opposed in half of the Mn–Mn pairs at 5.42 Å, all at 6.15 Å and half at 6.31 Å", "energy_meV_per_magnetic_atom": -90}, {"order": "parallel spins", "energy_meV_per_magnetic_atom": 0}]}, "structure": {"cell": {"a": 6.269, "c": 6.197}, "sites": [["Mn", "2a", 0, 0, 0], ["Au", "8f", 0.25, 0.25, 0.25], ["Al", "4c", 0, 0.5, 0]], "relaxed_in": "r²SCAN", "starting_structure": "a calculated one from the Alexandria database"}, "ground_state": {"method": "r²SCAN", "program": "dft", "energy_above_hull_meV_per_atom": 51}, "notes_on_the_results": {"notes": ["By their coarse meshes of k-points, the list's energies can be several meV off.", "Spins are opposed in all of the Mn–Mn pairs at 5.41 Å and in none at 6.20 Å. The spins form alternating (100) layers, 3.1 Å apart.", "This is the lowest state found from ten collinear starts. The list's distances and energies, per Mn, are from rougher runs with fewer k-points, on the structure relaxed from parallel spins. With the two compared states relaxed and with the full k-points, this state lies 236 meV per Mn below parallel spins. The list leaves out further states, from −57 up."]}}